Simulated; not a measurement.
{"subject": "Segregation of C to the coincidence interface of Rh(111) with two sheets of graphene", "series": ["Guests at the coincidence interface of Rh(111) with two sheets of graphene, in which the guest changes", "C at the interfaces of Rh (fcc), in which the other material or the faces that meet changes"], "method": "Plane-wave PAW r²SCAN+rVV10, at a cutoff of 450 eV, with no spin–orbit coupling, zero-point energy or entropy. The periodic cell has 155 sites and one guest for every 0.81 nm² of the interface, 9.7 Å from its images. Its size is fixed, and its second interface, whose atoms are held, is 15.8 Å away across the Rh. The learned potential PET-MAD proposed forms at the interface from 68 starts. r²SCAN+rVV10 relaxed 7 of those forms, mostly the likeliest to be lowest. The perfect crystal, in a cell of 108 sites, was searched likewise. The starts had the guest both on sites and in holes, and an atom that it replaces goes to the perfect crystal. A guest beside a vacancy wasn't tried, and a large one may lie lower there. Nor was it tried on the sites of the C or inside that, where it may lie lower. Relaxations ran to 0.015 eV/Å, looser than the program's default, on 6 k-points with a Gaussian smearing of 0.25 eV. Each energy is a single point on 35 k-points, at a smearing of 0.15 eV, with a search for lower electronic states, extrapolated to no smearing. In those the program solves a few k-points and interpolates to the rest, which isn't its default, and the search's trials take a coarser mesh. The other cells' meshes are about as dense. The other methods are such single points on r²SCAN+rVV10's lowest structures, scaled to their own volume of Rh: rev-vdW-DF2 (390 eV, lengths × 1.0064) and RPBE+D4 (390 eV, lengths × 0.995). Neighbours are an element's atoms up to 1.25 times as far as its nearest. A segregation energy is a form's energy less that of the guest's lowest form in the perfect crystal, so a negative one means that the interface binds it. Whether the guest would dissolve or precipitate isn't tested.", "known_errors": "In our tests on 6 cases at interfaces, twice the area moved the lowest segregation energy by 0.04 eV on average (8% of the mean size, and at most 0.11 eV), and the change in the work of separation by 0.07 eV on average (8% of the mean size, and at most 0.18 eV). Harder searches on other potentials found a form over 0.05 eV lower, in the bulk or at the interface, in none of 20 random cases, and on the faces in 4 of 20. None of those tests had a compound wire or SiO2. ", "lab_check": "Too few measurements could be compared to pass or fail our segregation energies at interfaces. Against the only one, a loosely measured enthalpy at Al's interface with Al₂O₃, r²SCAN bound the guest too weakly, by 57% of the measured size.", "clean_interface": {"method": "r²SCAN+rVV10", "surface_cells_of_wire_and_partner": [13, 16], "angle_between_their_shortest_lattice_vectors_deg": 13.9, "wire_strain_percent": 0, "partner_principal_strains_percent": [-1.6, -1.6], "wire_thickness_A": 15.8, "partner_thickness_A": 6.4, "wire_atoms_in_a_full_layer": 13, "wire_atoms_added_at_the_interface": 0, "wires_outer_layers": [{"atoms": 13, "spacing_from_the_partners_first_layer_A": 3.16}], "pairs_across_the_interface": {"Rh-C": {"shortest_A": 2.91}}, "work_of_separation_J_m2": 0.61, "work_of_parting_one_layer_within_the_wire_J_m2": 5.23, "found_by": "learned potentials' searches over translations and the number of the wire's atoms, with the lowest forms relaxed in r²SCAN+rVV10. The orientation and termination were chosen, and the interface was kept sharp."}, "doubts": ["Some of these results are doubtful; see the notes after them."], "in_the_perfect_crystal": [{"form": "interstitial", "r²SCAN+rVV10": {"nearest_site_of_the_clean_cell_A": 1.89, "guest_to_neighbours_A": {"Rh": [1.99, 1.99, 1.99, 1.99, 1.99, 1.99]}, "guest_Voronoi_volume_A3": 7.9, "largest_move_of_the_host_A": 0.1, "guest_Bader_charge_e": -0.59, "guest_Hirshfeld_moment_muB": 0.0}, "rev-vdW-DF2": {"guest_Hirshfeld_moment_muB": 0.0}, "RPBE+D4": {"guest_Hirshfeld_moment_muB": 0.0}}, {"form": "off its site, with one Rh site left empty 1.8 Å away", "r²SCAN+rVV10": {"site_without_the_guest": {"neighbours": "12 Rh at a mean 2.68 Å", "Voronoi_volume_A3": 13.6}, "guest_off_that_site_A": 1.83, "guest_to_neighbours_A": {"Rh": [1.96, 1.96, 1.96, 1.96, 2.01]}, "guest_Voronoi_volume_A3": 10.8, "largest_move_of_the_host_A": 0.08, "guest_Bader_charge_e": -0.52, "guest_Hirshfeld_moment_muB": 0.0, "above_the_lowest_eV": 1.45}}], "at_the_interface": [{"form": "interstitial, 0.7 Å from the plane", "such_places_per_nm2": 3.71, "r²SCAN+rVV10": {"nearest_site_of_the_clean_cell_A": 1.75, "guest_to_neighbours_A": {"Rh": [1.86, 1.86, 1.87]}, "guest_Voronoi_volume_A3": 12.2, "largest_move_of_the_host_A": 0.23, "guest_Bader_charge_e": -0.43, "guest_Hirshfeld_moment_muB": 0.0, "segregation_energy_eV": -0.46}, "rev-vdW-DF2": {"guest_Hirshfeld_moment_muB": 0.0}, "RPBE+D4": {"guest_Hirshfeld_moment_muB": 0.0}}, {"form": "interstitial, 0.7 Å from the plane", "such_places_per_nm2": 1.24, "r²SCAN+rVV10": {"nearest_site_of_the_clean_cell_A": 1.75, "guest_to_neighbours_A": {"Rh": [1.86, 1.86, 1.86]}, "guest_Voronoi_volume_A3": 12.2, "largest_move_of_the_host_A": 0.33, "guest_Bader_charge_e": -0.43, "guest_Hirshfeld_moment_muB": 0.0, "segregation_energy_eV": -0.38}}, {"form": "interstitial, 2.5 Å from the plane", "such_places_per_nm2": 3.71, "r²SCAN+rVV10": {"nearest_site_of_the_clean_cell_A": 1.75, "guest_to_neighbours_A": {"Rh": [1.97, 1.97, 1.97, 2.04, 2.04, 2.08]}, "guest_Voronoi_volume_A3": 8.1, "largest_move_of_the_host_A": 0.28, "guest_Bader_charge_e": -0.55, "guest_Hirshfeld_moment_muB": 0.0, "segregation_energy_eV": -0.38}}, {"form": "interstitial, 2.5 Å from the plane", "such_places_per_nm2": 3.71, "r²SCAN+rVV10": {"nearest_site_of_the_clean_cell_A": 1.78, "guest_to_neighbours_A": {"Rh": [1.96, 1.97, 1.97, 2.04, 2.05, 2.06]}, "guest_Voronoi_volume_A3": 8.1, "largest_move_of_the_host_A": 0.22, "guest_Bader_charge_e": -0.55, "guest_Hirshfeld_moment_muB": 0.0, "segregation_energy_eV": -0.35}}, {"form": "interstitial, 2.5 Å from the plane", "such_places_per_nm2": 3.71, "r²SCAN+rVV10": {"nearest_site_of_the_clean_cell_A": 1.77, "guest_to_neighbours_A": {"Rh": [1.96, 1.96, 1.97, 2.04, 2.05, 2.05]}, "guest_Voronoi_volume_A3": 8.1, "largest_move_of_the_host_A": 0.22, "guest_Bader_charge_e": -0.55, "guest_Hirshfeld_moment_muB": 0.0, "segregation_energy_eV": -0.35}}, {"form": "off its site, 2.4 Å from the plane, with one Rh site left empty 1.8 Å away", "such_places_per_nm2": 1.24, "r²SCAN+rVV10": {"site_without_the_guest": {"neighbours": "9 Rh at a mean 2.68 Å and 4 C at a mean 3.20 Å", "Voronoi_volume_A3": 15.5}, "guest_off_that_site_A": 1.8, "guest_to_neighbours_A": {"Rh": [1.96, 1.96, 2.01, 2.01, 2.02]}, "guest_Voronoi_volume_A3": 11.3, "largest_move_of_the_host_A": 0.57, "guest_Bader_charge_e": -0.51, "guest_Hirshfeld_moment_muB": 0.0, "segregation_energy_eV": 0.56}}], "lowest_form": {"segregation_energy_eV": {"r²SCAN+rVV10": -0.46, "rev-vdW-DF2": -0.41, "RPBE+D4": -0.41}, "agreement": "The methods agree on the sign. In r²SCAN+rVV10, rev-vdW-DF2 and RPBE+D4 the interface binds the guest. They span 0.05 eV, or 11% of the largest."}, "cohesion": {"method": "The cell is parted between its two materials by 13 Å of vacuum, with a dipole correction, and relaxed. The change in the work of separation is the guest's energy on the faces less that in its lowest form at the interface (Rice and Wang's measure), so a positive one strengthens it and a negative one embrittles it. This is ideal brittle parting, with no plasticity, and it matters only as far as the guest gathers there. r²SCAN+rVV10 relaxed 9 of the potential's forms on the faces. The two materials stay joined at the cell's second interface.", "lab_check": "This sort missed its lab check, of the sign of a guest's effect on adhesion. With the guest in the lowest form that counted on either face, r²SCAN (in some cases r²SCAN+rVV10) had the right sign in 12 of 13 cases where it lowers a measured adhesion, and in 6 of 11 where it raises one (3 of 11 before we found values on oxides' faces unsound, and stopped counting them). With the guest kept on the wire's face those were 9 of 13 and 9 of 11. Most of the measurements are loose, and a bare face can be far more reactive than a real one.", "doubts": ["Some of these results are doubtful; see the notes after them."], "with_the_guest_on_the_face_of_the_wire": {"form": "added, 1.0 Å beyond the outermost plane of the face of Rh", "r²SCAN+rVV10": {"guest_to_neighbours_A": {"Rh": [1.88, 1.88, 1.88]}, "largest_move_of_the_host_A": 0.57, "guest_Bader_charge_e": -0.42, "guest_Hirshfeld_moment_muB": 0.01, "change_in_work_function_eV": 0.13, "segregation_energy_eV": -0.76}, "rev-vdW-DF2": {"guest_Hirshfeld_moment_muB": 0.0}, "RPBE+D4": {"guest_Hirshfeld_moment_muB": 0.0}, "change_in_work_of_separation_eV_per_guest": {"r²SCAN+rVV10": -0.3, "rev-vdW-DF2": -0.22, "RPBE+D4": -0.32}, "at_this_coverage": {"r²SCAN+rVV10": {"J_m2": -0.06, "percent_of_the_clean_work": -9.8}}, "agreement": "The methods agree on the sign. In r²SCAN+rVV10, rev-vdW-DF2 and RPBE+D4 it lowers the work of separation of the interface. They span 0.10 eV, or 31% of the largest."}, "with_the_guest_on_the_face_of_the_other_material": {"form": "added, 1.7 Å beyond the outermost plane of the face of C", "r²SCAN+rVV10": {"guest_to_neighbours_A": {"C": [1.5, 1.5]}, "largest_move_of_the_host_A": 0.59, "guest_Bader_charge_e": -0.05, "guest_Hirshfeld_moment_muB": 0.41, "change_in_work_function_eV": 1.34, "segregation_energy_eV": 5.41}, "rev-vdW-DF2": {"guest_Hirshfeld_moment_muB": 0.31}, "RPBE+D4": {"guest_Hirshfeld_moment_muB": 0.33}, "change_in_work_of_separation_eV_per_guest": {"r²SCAN+rVV10": 5.87, "rev-vdW-DF2": 5.69, "RPBE+D4": 5.59}, "at_this_coverage": {"r²SCAN+rVV10": {"J_m2": 1.16, "percent_of_the_clean_work": 190.9}}, "agreement": "The methods agree on the sign. In r²SCAN+rVV10, rev-vdW-DF2 and RPBE+D4 it raises the work of this parting, which isn't the easiest. They span 0.28 eV, or 5% of the largest."}, "notes_on_the_results": {"doubts": ["The host's moves on the faces count from a stored cell, which moves by up to 0.3 Å with no guest.", "In r²SCAN+rVV10, on the faces, the cell without the guest is magnetic, which may be an artefact.", "In RPBE+D4, on the faces, the program questioned a state or an energy (dispersion_reference_change).", "In r²SCAN+rVV10, on the faces, the final single point has forces of up to 0.47 eV/Å, so the form may lie somewhat lower."]}}, "structure": {"about": "The lowest form at the interface, relaxed in r²SCAN+rVV10, in Å, from the guest outwards. The interface is normal to z.", "cell": [[9.375, 2.32, 0.0], [-6.696, 6.959, 0.0], [0.0, 0.0, 22.198]], "atoms": "C 0.00 0.00 0.00; Rh -1.42 -0.84 -0.87; Rh 0.00 1.64 -0.88; Rh 1.43 -0.83 -0.87; C 0.01 0.28 2.61; C 0.34 -1.08 2.56; C 1.01 1.25 2.51; C -1.34 0.67 2.60; Rh 0.01 -0.01 -3.07; Rh -2.71 1.56 -0.91; C 1.68 -1.46 2.38; Rh 2.73 1.57 -0.90; Rh 0.01 -3.15 -0.91; C -0.67 -2.04 2.50; C 2.34 0.86 2.33; C -2.34 -0.30 2.49; C 2.68 -0.49 2.25; C -2.00 -1.65 2.43; C -1.67 2.02 2.48; C 0.67 2.60 2.45; C -0.67 2.98 2.41; Rh -2.66 -0.01 -3.05; Rh -1.34 2.31 -3.05; Rh 1.35 2.30 -3.06; Rh -1.32 -2.33 -3.05; Rh 1.35 -2.33 -3.05; Rh 2.69 0.00 -3.05; C 2.01 -2.81 2.32; C -0.33 -3.39 2.41; Rh -1.34 3.87 -0.88; Rh -4.03 -0.77 -0.88; Rh 1.37 3.87 -0.89; Rh -2.67 -3.13 -0.88; Rh 4.05 -0.77 -0.87; Rh 2.69 -3.12 -0.88; C -3.68 0.08 2.37; C 3.35 1.83 2.27; C -3.01 2.40 2.38; C -3.00 -2.62 2.25; C 1.01 -3.78 2.38; C 1.68 3.56 2.37; C 4.02 -0.88 2.13; C -4.01 1.44 2.38; C -1.34 -4.36 2.35; C 3.35 -3.20 2.27; C -4.68 -0.88 2.24; C 4.36 -2.24 2.18; Rh -1.33 0.76 -5.22; Rh 1.36 0.76 -5.22; Rh 0.01 -1.56 -5.22; C 5.03 0.09 2.17; Rh -4.01 2.31 -3.05; Rh 4.03 -2.32 -3.04; Rh -5.35 1.54 -0.90; C 1.37 -0.03 5.52; C 0.37 -0.99 5.71; C 2.69 -0.41 5.26; C 1.04 1.32 5.70; Rh 0.01 3.08 -5.21; Rh -2.66 -1.56 -5.21; Rh 2.69 -1.55 -5.21; C -0.98 -0.62 5.96; C -5.35 1.82 2.34; Rh -5.34 -0.01 -3.05; Rh 5.37 -0.01 -3.04; C -1.32 0.75 6.00; C 0.70 -2.34 5.70; C -0.30 1.72 5.96; C -2.00 -1.58 5.70; C 3.03 -1.77 5.27; C 3.70 0.56 5.27; C 2.03 -2.73 5.52; C 2.04 2.28 5.72; C -0.65 3.08 5.71; C -3.33 -1.19 5.52; Rh -4.01 0.76 -5.22; Rh -2.67 3.09 -5.22; Rh 2.70 3.08 -5.21; C -2.67 1.14 5.96; C -1.67 -2.92 5.72; Rh -1.33 -3.89 -5.22; Rh 1.35 -3.88 -5.22; Rh 4.04 0.76 -5.22; C 5.70 -2.63 2.25; C 3.37 1.90 5.52; C -3.67 0.16 5.71; C -1.99 3.46 5.52; C -6.36 0.86 2.34; C -0.31 -3.29 5.98; C -2.99 2.50 5.70; C 0.35 4.04 5.70; C 4.38 -2.16 5.26; C 1.68 3.64 5.98; C 6.70 -1.65 2.27; C 5.05 0.17 5.26; Rh 0.02 1.53 -7.41; Rh -1.32 -0.79 -7.41; Rh 1.35 -0.79 -7.41; C -5.00 0.54 5.70; C 5.39 -1.19 5.27; Rh 5.37 -1.56 -5.21; Rh -6.69 2.31 -3.05; Rh 6.71 -2.34 -3.04; C -4.32 2.89 5.72; Rh -2.66 1.53 -7.41; Rh 2.69 1.53 -7.40; Rh 0.01 -3.11 -7.40; C -5.32 1.90 5.98; Rh -1.30 -0.80 8.23; Rh 0.01 1.54 8.23; Rh -1.32 3.85 -7.41; Rh 1.36 3.85 -7.40; Rh -4.00 -0.79 -7.41; Rh 1.38 -0.79 8.31; Rh -2.66 -3.11 -7.40; Rh 2.69 -3.11 -7.40; Rh 4.03 -0.79 -7.41; Rh -2.67 1.51 8.23; Rh 0.00 -3.11 8.24; C 6.71 -1.57 5.52; Rh 2.72 1.51 8.31; Rh 1.37 3.82 8.24; Rh -1.33 3.85 8.31; Rh -5.34 1.53 -7.40; Rh -4.00 -0.82 8.31; Rh 2.70 -3.10 8.31; Rh -2.67 -3.13 8.31; C -6.67 2.30 6.03; Rh 4.04 -0.80 8.33; Rh 0.02 -0.02 -9.60; Rh -5.32 1.54 8.24; Rh 1.35 2.30 -9.59; Rh -1.32 2.30 -9.60; Rh -2.66 -0.02 -9.60; Rh -1.32 -2.33 -9.59; Rh 1.36 -2.34 -9.59; Rh 2.70 -0.02 -9.59; Rh -1.32 0.75 10.43; Rh 0.01 -1.58 10.43; Rh 1.35 0.76 10.44; Rh -4.00 2.30 -9.60; Rh 4.04 -2.34 -9.60; Rh 0.03 3.07 10.43; Rh -2.65 -1.56 10.44; Rh 2.69 -1.58 10.45; Rh -5.34 -0.02 -9.59; Rh 5.37 -0.02 -9.59; Rh -2.66 3.06 10.44; Rh -4.01 0.76 10.43; Rh 2.70 3.08 10.45; Rh -1.31 -3.89 10.45; Rh 4.04 0.76 10.45; Rh 1.35 -3.89 10.45; Rh 5.39 -1.57 10.45; Rh -6.68 2.30 -9.59; Rh 6.71 -2.34 -9.59"}, "notes_on_the_results": {"doubts": ["In RPBE+D4, at the interface, the program questioned a state or an energy (dispersion_reference_change)."]}, "run_times": ["r²SCAN+rVV10 stresses of the perfect crystal, for its lattice, in the DFT code (1 atoms): 10 s on 16 vCPUs (AMD EPYC).", "relaxations with the learned potential PET-MAD, which propose the guest's sites, 3 runs (108 to 155 atoms): 89 to 855 s each on 16 vCPUs (AMD EPYC).", "r²SCAN+rVV10 relaxation, 14 runs (108 to 156 atoms): 190 to 1,846 s each on 8 vCPUs (AMD EPYC, Intel Xeon).", "r²SCAN+rVV10 single point, with a search for lower electronic states, in the DFT code, 4 runs (108 to 155 atoms): 332 to 2,381 s each on 16 vCPUs (AMD EPYC).", "rev-vdW-DF2 stresses of the perfect crystal, for its lattice, in the DFT code (1 atoms): 8 s on 16 vCPUs (AMD EPYC).", "rev-vdW-DF2 single point, with a search for lower electronic states, in the DFT code, 5 runs (108 to 156 atoms): 19 to 27 s each on one H200.", "RPBE+D4 stresses of the perfect crystal, for its lattice, in the DFT code (1 atoms): 10 s on 16 vCPUs (AMD EPYC).", "RPBE+D4 single point, with a search for lower electronic states, in the DFT code, 5 runs (108 to 156 atoms): 18 to 25 s each on one H200.", "r²SCAN+rVV10 single point, with a search for lower electronic states, in the DFT code, 7 runs (155 to 156 atoms): 78 to 114 s each on one H200.", "r²SCAN+rVV10 relaxation (155 atoms): 44 s on one H200.", "r²SCAN+rVV10 relaxation, 9 runs (155 to 156 atoms): 684 to 3,466 s each on 16 vCPUs (AMD EPYC, Intel Xeon, Intel Xeon 6975P-C, Intel Xeon Platinum 8375C).", "r²SCAN+rVV10 relaxation, 9 runs (155 to 156 atoms): 23 to 42 s each on one H100.", "r²SCAN+rVV10 single point, with a search for lower electronic states, in the DFT code, 2 runs (156 atoms): 1,802 to 2,805 s each on 32 vCPUs (AMD EPYC 9755, Intel Xeon).", "rev-vdW-DF2 single point, with a search for lower electronic states, in the DFT code, 2 runs (156 atoms): 790 to 859 s each on 32 vCPUs (AMD EPYC).", "RPBE+D4 single point, with a search for lower electronic states, in the DFT code, 2 runs (156 atoms): 502 to 897 s each on 32 vCPUs (AMD EPYC, Intel Xeon)."]}